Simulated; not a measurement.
{"formula": "K2TlScBr6", "space_group": "R3", "property": "refractive index and optical absorption", "method": {"name": "r²SCAN+rVV10 by independent particles, moved to HSE06's gap, without excitons, local fields, phonons or spin–orbit coupling", "program": "dft", "known_error": "In our tests on 54 crystals with direct gaps over 1.2 eV, it missed the refractive index measured below the gap by 3% on average, while Abbe numbers were about a quarter too high, and absorption near the edge was often only half the measured."}, "notes": ["If p, d or f levels of Tl form a band edge, spin–orbit coupling mixes them, which can brighten a weak or forbidden transition, though not one that parity forbids.", "The onsets share the error of HSE06's gap. In our tests on 150 semiconductors to which it gave 1 to 4 eV, HSE06 missed the measured gap by 0.3 eV on average, and was up to about 1 eV too narrow in ionic ones.", "In our tests on five halides of Tl or Pb, HSE06's gap with the coupling was 0.4 to 1.0 eV narrower than the measured one.", "Coordinates of k are in the reciprocal axes of the conventional cell.", "The remaining notes are on the crystal's structure and ground state.", "The gap of a halide in r²SCAN+rVV10 is typically 25 to 35% too narrow, by our tests."], "caution": "Some of these results are doubtful; see the notes after them.", "values": {"refractive_index_at_long_wavelengths": 1.84, "electronic_permittivity": 3.37, "refractive_index_at_589_nm": 1.9, "refractive_index_at_589_nm_by_polarisation": {"across c": 1.9, "along c": 1.88}, "birefringence_at_long_wavelengths": 0.017, "birefringence_at_589_nm": 0.018, "abbe_number": 19, "onset_of_direct_absorption_at_1_per_μm_eV": 4.07, "onset_above_band_gap_eV": 0.09, "onset_of_direct_absorption_at_10_per_μm_eV": 4.11, "direct_absorption_at_589_nm_per_μm": 0, "efficiency_of_an_ideal_solar_cell_0.5_μm_thick_by_direct_absorption_percent": 0.0}, "structure": {"cell": {"a": 7.937, "c": 19.385}, "sites": [["K", "3a", 0, 0, 0], ["K", "3a", 0, 0, 0.4847], ["Tl", "3a", 0, 0, 0.2104], ["Sc", "3a", 0, 0, 0.7018], ["Br", "9b", 0.0351, 0.4142, 0.4438], ["Br", "9b", 0.0788, 0.6935, 0.2859]], "relaxed_in": "r²SCAN+rVV10", "starting_structure": "a calculated one from the Alexandria database"}, "ground_state": {"method": "r²SCAN+rVV10", "program": "dft", "energy_above_hull_meV_per_atom": 46, "magnetic_order": "none"}, "notes_on_the_results": {"notes": ["Every transition is moved up by 0.80 eV, which makes the least direct gap 4.07 eV, as in HSE06. The band gap in HSE06 is 3.98 eV, and without phonons nothing is absorbed between the two.", "The transition across r²SCAN+rVV10's least direct gap, at the zone-boundary point k = (0.5, 0, 0.5), is weak: its Kane energy 2|p|²/m is 0.72 eV, as a mean over polarisations (0.40 across c and 1.4 along c). The first transition at that point whose mean Kane energy is 1 eV or more lies 0.86 eV higher. But absorption is strong just above that gap, so the transition across the least direct gap doesn't describe the edge.", "Up to 11 eV, the mean ε₂, smoothed by 0.1 eV, has 5 peaks, of which the lowest in energy and the most prominent are 1.8 at 4.2 eV, 4.9 at 5.1 eV, 3.7 at 6.0 eV and 3.7 at 7.1 eV.", "Spin–orbit coupling, which is left out, narrows the least direct gap by 0.14 eV, and may move the onsets by as much."]}, "run_times": {"this_property": ["HSE06 single point with band energies (10 atoms, 16 k-points, bands at 3 k-points): 26 s on 16 vCPUs (Intel Xeon).", "r²SCAN+rVV10 single point with independent-particle optics (10 atoms, 4×4×4 k-mesh, 108 bands, k·p interpolation between the k-points): 56 s on 4 vCPUs (Intel Xeon).", "r²SCAN+rVV10 single point with independent-particle optics (10 atoms, 4×4×4 k-mesh, 1 k-point for the optics, 30 empty bands): 49 s on 4 vCPUs (Intel Xeon).", "Together these used 14 vCPU-minutes."]}}